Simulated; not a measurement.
{"film": "hydrogenated amorphous silicon carbonitride (SiCN:H) with 21% H", "guest": "Ga", "method": "Plane-wave PAW DFT in our DFT code, at Γ, in fixed periodic cells with one added atom of the guest. Many starts were proposed by a learned potential, and r²SCAN found every structure here, with a cutoff of 330 eV, coarse grids and a held total spin. Energies are single points at those structures, with a free spin and the program's search for lower electronic states, in r²SCAN, r²SCAN+rVV10 and PBEsol at 570 eV, and in HSE06 and DD-PBE0 at 510 eV. (The cutoffs are smooth, and the program's warnings quote their upper ends, 10% higher.) Another method may prefer another site, spin or path than r²SCAN's. DD-PBE0 is PBE0 with 1/ε∞ of exact exchange, here 0.23. A full shell with a wide gap was tested for a magnetic state only in r²SCAN. There is no spin–orbit coupling, and no thermal or zero-point term. A cell's highest filled and lowest empty Kohn–Sham levels are given where they lie at the guest, shifted for its images, which can put them outside the gap.", "cells": "The film is modelled by 5 periodic cells, with no surface, which were chosen from 12 for a low energy and a wide gap. Each was built from chosen groups, with no dangling bond, by Wooten, Winer and Weaire's bond switching on our own rough springs, at a chosen 2.35 g/cm³, so its chemistry is assumed, and a deposited film has more defects. The learned potential PET-MAD-S 1.6 then relaxed each, with or without a brief anneal, and kept whichever of 60 or more local disturbances lowered it, and r²SCAN+rVV10 relaxed it to zero stress. This record uses 2 of them. Once relaxed, the first has one twofold N.", "check_against_measurements": "We found no measured energy of solution or charge level to check these against. Ten ions' bonds in silica, two silicate glasses and As₂Se₃ were a mean of 3.7% from those in X-ray absorption, and mostly too long, which missed our mark of 3%. The measured ions have compensating charges nearby, which these lack, and six are in a glass of another composition.", "known_errors": "Cells scatter by a median 0.14 eV, and in 10 trials another seed's first search moved the stablest energy by a mean of 0.15 eV (each about 6% of a typical one), and at worst by 0.65 eV. In cells four times as large, 9 energies at charge +1 moved by a mean of 0.02 eV (about 1%), 16 at +2 by 0.10 eV (2%), and 10 at higher charges by 0.25 eV (5%), and at worst by 0.53 eV. About a tenth of charged sites have a potential that is centred away from the guest, and can be further off. VASP's r²SCAN, at the same structures, differed from 21 energies of solution by a mean of 0.04 eV (1.5%). A search twice as hard found a site over 0.1 eV lower for 16 of 81 charges, and ended that much higher for 3. Real films have rarer and deeper sites, and other defects, than a few small cells do, and their density may differ.", "film_alone": {"atoms_in_a_cell": {"Si": 46, "N": 32, "C": 26, "H": 28}, "density_g_per_cm3": 2.51, "r²SCAN_permittivity_at_Γ_as_a_median_of_three_cells": {"static": 7.48, "optical": 4.29}, "gap_at_Γ_eV": {"r²SCAN": 3.16, "r²SCAN+rVV10": 3.14, "PBEsol": 2.68, "HSE06": 3.91, "DD-PBE0": 4.5}, "flaws_summed_over_these_cells": {"N with 2 bonds": 1, "C with 5 bonds": 1, "Si with 5 bonds": 1, "N with 4 bonds": 1}}, "definitions": "An energy of solution is that of moving one atom from its own crystal (orthorhombic (α) Ga, relaxed in each semilocal method on a dense mesh), or from the vacuum, to the lowest site found in a cell. Any electrons go to or from the middle of that method's gap. A real contact sets another Fermi level, and each eV higher adds the charge × 1 eV, so a negative energy needn't mean that the metal dissolves. A charge is the whole cell's, and needn't be the guest's oxidation state. Its images are corrected by Kumagai and Oba's scheme. Charges from 0 to +3 were tried. A learned potential relaxed over 100 starts in a cell, in its voids and its bonds, and at each charge r²SCAN relaxed the lowest few and some others. In cell 2 r²SCAN also started from low sites found there for Cd. The guest replaces no atom, so a slow reaction with the film could end lower. A charge has values only if r²SCAN leaves no loose electron, hole or spin in the film in at least half of the cells, though the film's own bonds may take up or give a pair of electrons. A level under 0 or over the gap lies in a band. Two of the film's atoms count as bonded up to 0.33 Å over their covalent radii's sum, unless both are Si, Ge, B or P and they share two or more N, O or C neighbours. A bond is listed as broken or made only if their distance also changes by over 0.5 Å, and a metal's contacts with metals, Si or Ge aren't listed.", "stablest_charge_at_mid-gap": {"r²SCAN": "0", "r²SCAN+rVV10": "0", "PBEsol": "0", "HSE06": "+1", "DD-PBE0": "+1"}, "its_mean_energy_of_solution_eV": {"from_its_crystal": {"r²SCAN": 0.03, "r²SCAN+rVV10": -0.08, "PBEsol": 0.22}, "from_the_free_atom": {"r²SCAN": -2.81, "r²SCAN+rVV10": -3.11, "PBEsol": -2.85, "HSE06": -2.64, "DD-PBE0": -2.62}}, "references'_moments_μB": {"the_free_atom": 1.0}, "mean_charge_levels_over_the_valence_edge_eV": {"r²SCAN": {"+3/+1": 0.24, "+1/0": 1.56}, "r²SCAN+rVV10": {"+3/+1": 0.24, "+1/0": 1.55}, "PBEsol": {"+3/+1": 0.19, "+1/0": 1.34}, "HSE06": {"+3/+1": 0.82, "+1/0": 2.14}, "DD-PBE0": {"+3/+1": 1.11, "+1/0": 2.43}}, "methods_agree_on": {"the_stablest_charge": false, "the_sign_from_its_crystal": false, "the_sign_from_the_free_atom": true}, "by_charge": {"0": {"mean_from_its_crystal_eV": {"r²SCAN": 0.03, "r²SCAN+rVV10": -0.08, "PBEsol": 0.22}, "mean_from_the_free_atom_eV": {"r²SCAN": -2.81, "r²SCAN+rVV10": -3.11, "PBEsol": -2.85, "HSE06": -2.45, "DD-PBE0": -2.44}, "r²SCAN_lowest_sites": {"cell 1": {"from_its_crystal_eV": -0.58, "film's_bonds_changed": {"broken": {"Si–N": 3, "Si–C": 2, "N–H": 1, "C–H": 1}, "made": {"Si–H": 1, "Si–C": 1, "Si–N": 2, "N–H": 1}}, "neighbours_Å": "C 1.92, N 1.94, N 1.99, Si 2.49", "guest's_Bader_charge_e": 1.19, "cell's_moment_μB": 1.0, "guest's_Hirshfeld_moment_μB": 0.2, "highest_filled_level": {"over_the_film's_valence_edge_eV": 0.05, "share_on_the_guest": 0.14}, "lowest_empty_level": {"over_the_film's_valence_edge_eV": 1.13, "share_on_the_guest": 0.2}, "atoms_within_3.6_Å_of_the_guest_xyz": "C -1.51 -1.07 -0.51; N 0.56 1.03 -1.55; N 1.46 -1.12 0.75; H -2.01 -1.36 0.43; Si 1.62 1.70 0.82; H -0.34 -0.20 -2.67; H -1.27 1.77 1.81; Si -0.55 -2.68 -0.94; N -1.28 2.57 -0.62; Si 1.46 -0.74 2.49; Si 2.40 -1.63 -0.70; Si -0.69 1.99 -2.11; Si 2.18 1.27 -1.97; Si -2.82 -0.16 -1.56; Si -0.96 2.95 0.94; H -0.51 -3.25 0.43; N 0.74 3.14 0.89; N -0.35 -1.05 -3.21; C 2.11 1.03 2.48; N 2.94 1.76 -0.30; C 2.50 -0.57 -2.39; C 1.26 -2.89 -1.62"}, "cell 2": {"from_its_crystal_eV": 0.65, "film's_bonds_changed": {"broken": {"Si–N": 2, "Si–C": 1}}, "neighbours_Å": "N 2.04, N 2.23, Si 2.30, Si 2.43", "guest's_Bader_charge_e": 0.76, "cell's_moment_μB": 1.0, "guest's_Hirshfeld_moment_μB": 0.15, "highest_filled_level": {"over_the_film's_valence_edge_eV": 0.82, "share_on_the_guest": 0.16}, "lowest_empty_level": {"over_the_film's_valence_edge_eV": 1.82, "share_on_the_guest": 0.15}, "atoms_within_3.6_Å_of_the_guest_xyz": "N -1.02 -0.37 -1.73; H -0.55 1.96 -0.77; N 0.31 -2.21 0.00; Si -1.03 -0.63 1.95; Si 2.41 0.18 -0.17; Si -0.72 1.29 -2.10; C 2.15 -0.55 1.45; Si 1.20 -2.13 1.55; N 2.44 -1.08 -1.36; H -1.78 2.10 1.30; N 0.97 1.14 -2.69; N -2.32 -1.69 1.20; Si -1.43 -2.82 0.17; H 0.51 1.20 2.92; H -2.84 1.49 0.03; Si 1.51 -2.57 -1.25; Si 1.64 -0.54 -2.81; Si -1.07 -1.93 -2.54; C -0.05 -1.99 2.81"}}}, "+1": {"mean_from_its_crystal_eV": {"r²SCAN": 0.05, "r²SCAN+rVV10": -0.06, "PBEsol": 0.22}, "mean_from_the_free_atom_eV": {"r²SCAN": -2.78, "r²SCAN+rVV10": -3.09, "PBEsol": -2.84, "HSE06": -2.64, "DD-PBE0": -2.62}, "r²SCAN_lowest_sites": {"cell 1": {"from_its_crystal_eV": -0.63, "charge_correction_in_that_eV": 0.17, "film's_bonds_changed": {"broken": {"Si–C": 3, "Si–N": 4}, "made": {"Si–N": 3, "Si–C": 2}}, "neighbours_Å": "N 1.81, N 1.86, Si 2.28", "guest's_Bader_charge_e": 1.03, "cell's_moment_μB": 0, "lowest_empty_level": {"over_the_film's_valence_edge_eV": 2.07, "share_on_the_guest": 0.36}, "atoms_within_3.6_Å_of_the_guest_xyz": "N -1.52 0.34 -0.93; N -0.30 -0.81 1.65; Si 1.09 1.85 0.77; Si -2.77 1.14 0.06; Si -0.17 0.29 3.00; H 1.49 -1.71 -2.04; N 2.72 1.30 0.96; H 3.06 0.84 0.13; H 0.88 -0.40 -3.03; C 0.10 2.07 2.43; Si -1.87 1.50 -2.22; Si -0.38 -2.41 2.21; H -1.49 -1.70 -2.43; C 0.86 3.33 -0.28; H 2.52 -2.24 0.83; H -2.27 -2.73 0.42; H -0.53 -3.38 1.09"}, "cell 2": {"from_its_crystal_eV": 0.73, "charge_correction_in_that_eV": 0.18, "film's_bonds_changed": {"broken": {"Si–N": 3, "Si–C": 1}, "made": {"Si–N": 1}}, "neighbours_Å": "N 1.93, N 2.04, N 2.23, Si 2.37", "guest's_Bader_charge_e": 1.12, "cell's_moment_μB": 0, "highest_filled_level": {"over_the_film's_valence_edge_eV": -0.29, "share_on_the_guest": 0.09}, "atoms_within_3.6_Å_of_the_guest_xyz": "N -0.16 0.00 -1.92; N -1.40 -1.30 0.73; N 1.23 -1.85 -0.25; Si 0.68 0.32 2.25; H 0.46 2.33 -0.94; Si -0.50 -2.52 -0.09; H -1.90 1.91 -0.23; H -0.77 2.48 1.01; Si 0.28 1.65 -2.25; Si 2.17 -1.72 1.27; C 1.01 -1.51 2.60; Si -0.13 -1.57 -2.78; Si -1.85 -1.01 2.41; C -1.71 2.67 0.52; C -0.88 0.50 3.06; C 3.08 -0.13 1.16; H -2.82 0.95 -1.78; Si 2.43 -2.18 -1.47"}}}, "+2": {"mean_from_its_crystal_eV": {"r²SCAN": 1.56, "r²SCAN+rVV10": 1.39, "PBEsol": 1.48}, "mean_from_the_free_atom_eV": {"r²SCAN": -1.28, "r²SCAN+rVV10": -1.64, "PBEsol": -1.59, "HSE06": -1.23, "DD-PBE0": -1.22}, "r²SCAN_lowest_sites": {"cell 1": {"from_its_crystal_eV": 0.92, "charge_correction_in_that_eV": 0.64, "film's_bonds_changed": {"broken": {"Si–H": 1, "Si–N": 3, "Si–C": 4}, "made": {"Si–C": 3, "Si–N": 3, "Si–H": 1}}, "neighbours_Å": "N 1.89, N 1.95, C 2.06, Si 2.66", "guest's_Bader_charge_e": 1.29, "cell's_moment_μB": 1.0, "guest's_Hirshfeld_moment_μB": 0.17, "highest_filled_level": {"over_the_film's_valence_edge_eV": -0.31, "share_on_the_guest": 0.13}, "lowest_empty_level": {"over_the_film's_valence_edge_eV": 0.91, "share_on_the_guest": 0.17}, "atoms_within_3.6_Å_of_the_guest_xyz": "N 1.60 -0.45 0.89; N -1.16 -1.46 -0.56; C 0.41 1.48 -1.37; H 0.57 1.52 1.45; Si -1.27 -1.19 2.01; H -0.85 0.01 -2.68; Si 1.41 0.09 -2.49; Si -1.39 2.04 -1.54; Si 2.93 0.04 -0.11; Si 1.50 -2.10 1.49; N 2.54 -0.89 -1.56; Si -0.32 -3.02 -0.70; Si -2.72 -0.92 -1.26; H 1.19 -0.14 2.90; C 0.24 2.20 2.27; N 1.31 -2.97 -0.08; N -2.78 0.83 -1.47; C -0.12 -0.58 -3.22; Si 1.69 2.88 -0.91; C 0.03 -2.35 2.55; N -1.55 3.18 -0.19; N -1.39 -0.01 3.27; Si 0.22 0.75 3.48"}, "cell 2": {"from_its_crystal_eV": 2.19, "charge_correction_in_that_eV": 0.69, "film's_bonds_changed": {"broken": {"Si–H": 1, "Si–C": 2, "Si–N": 2}, "made": {"Si–N": 1, "Si–C": 1}}, "neighbours_Å": "H 1.52, N 1.87, N 2.06, N 2.13", "guest's_Bader_charge_e": 1.51, "cell's_moment_μB": 1.0, "guest's_Hirshfeld_moment_μB": 0.01, "lowest_empty_level": {"over_the_film's_valence_edge_eV": 0.41, "share_on_the_guest": 0.0}, "atoms_within_3.6_Å_of_the_guest_xyz": "H -0.22 1.25 0.85; N 0.41 -1.71 0.64; N -1.49 -1.06 -0.94; N 1.66 0.40 -1.27; H 2.04 1.01 -0.53; Si -0.77 -2.58 -0.22; H 0.13 2.52 -1.03; Si -1.33 -0.39 -2.61; H 1.85 -2.35 -0.19; Si 1.09 -1.81 2.19; H -1.83 2.68 0.57; N 0.96 2.84 -1.53; C 0.19 -1.35 -3.11; Si 2.95 -0.85 -1.46; N -2.25 2.65 -0.36; Si 1.69 1.71 -2.58; N -1.19 1.28 -3.12"}}}, "+3": {"mean_from_its_crystal_eV": {"r²SCAN": 2.73, "r²SCAN+rVV10": 2.59, "PBEsol": 2.52}, "mean_from_the_free_atom_eV": {"r²SCAN": -0.11, "r²SCAN+rVV10": -0.44, "PBEsol": -0.54, "HSE06": -0.38, "DD-PBE0": -0.34}, "r²SCAN_lowest_sites": {"cell 1": {"from_its_crystal_eV": 1.71, "charge_correction_in_that_eV": 1.63, "film's_bonds_changed": {"broken": {"Si–H": 1, "Si–N": 2, "Si–C": 4}, "made": {"Si–C": 3, "Si–N": 3, "Si–H": 1}}, "neighbours_Å": "N 1.84, N 1.95, C 1.96", "guest's_Bader_charge_e": 1.43, "cell's_moment_μB": 0, "atoms_within_3.6_Å_of_the_guest_xyz": "N 1.42 -0.52 1.05; N -1.38 -1.37 0.08; C 0.24 1.45 -1.29; H 0.35 1.43 1.55; Si 1.26 0.00 -2.39; H -1.05 -0.04 -2.51; Si 2.76 -0.04 0.04; N 2.33 -0.98 -1.40; Si -1.53 -1.47 1.98; Si -1.58 2.00 -1.40; Si 1.30 -2.17 1.68; C -0.32 -0.66 -3.03; C 0.04 2.09 2.38; Si -0.49 -3.12 -0.42; Si -2.93 -0.94 -0.95; N 1.14 -3.04 0.12; H 1.08 -0.25 3.06; Si 1.52 2.82 -0.78; N -2.96 0.77 -1.28; N -1.55 -0.14 3.05; C 3.02 1.68 -0.68; N -1.72 3.14 -0.07; Si 0.02 0.60 3.54"}, "cell 2": {"from_its_crystal_eV": 3.75, "charge_correction_in_that_eV": 1.7, "film's_bonds_changed": {"broken": {"Si–N": 2, "Si–C": 1}, "made": {"Si–N": 1}}, "neighbours_Å": "H 1.76, N 1.90, C 1.93, N 2.29", "guest's_Bader_charge_e": 1.46, "cell's_moment_μB": 0, "atoms_within_3.6_Å_of_the_guest_xyz": "H 0.36 -1.70 0.31; N 0.70 0.27 1.75; C -1.18 1.31 -0.78; N 2.02 -0.17 -1.06; H 0.43 -1.52 -1.88; Si 1.13 -1.40 1.70; H 2.54 0.13 -0.24; H 1.92 2.02 0.16; Si 1.66 1.24 -1.99; Si -0.27 2.86 -0.08; Si -2.61 0.15 -1.29; C 1.40 2.47 -0.69; N -2.39 -1.47 -0.90; Si 1.18 1.84 2.30; Si -1.09 1.67 -2.63; C -0.19 -1.96 -2.66; N -0.02 2.98 1.65; H -0.90 -2.16 2.62; C 0.49 1.07 -3.34"}}}}, "doubts": ["Some of these results are doubtful; see the notes after them."], "notes_on_the_results": {"doubts": ["No lower charge than the stablest was tried.", "At charge 0 in cell 1, the guest binds to or undoes a flaw of the cell's own (C with 5 bonds, N with 2 bonds), which may hold some of the charge, and may be rarer in a real film.", "At charge 0 in cell 1, a site that was lower only by the film's own settling was passed over.", "At charge 0 in cell 1, the film ends 0.94 eV lower in r²SCAN once the guest is taken out again, and that gain isn't counted.", "At charge 0 in cell 2, the guest binds to or undoes a flaw of the cell's own (N with 4 bonds, Si with 5 bonds), which may hold some of the charge, and may be rarer in a real film.", "At charge +1 in cell 1, the guest binds to or undoes a flaw of the cell's own (C with 5 bonds), which may hold some of the charge, and may be rarer in a real film.", "At charge +1 in cell 1, a site that was lower only by the film's own settling was passed over.", "At charge +1 in cell 1, the film ends 0.73 eV lower in r²SCAN once the guest is taken out again, and that gain isn't counted.", "At charge +1 in cell 2, the guest binds to or undoes a flaw of the cell's own (N with 4 bonds, Si with 5 bonds), which may hold some of the charge, and may be rarer in a real film.", "At charge +2 in cell 1, the guest binds to or undoes a flaw of the cell's own (N with 2 bonds), which may hold some of the charge, and may be rarer in a real film.", "At charge +2 in cell 1, a site that was lower only by the film's own settling was passed over.", "At charge +2 in cell 1, the film ends 1.13 eV lower in r²SCAN once the guest is taken out again, and that gain isn't counted.", "At charge +2 in cell 2, the guest binds to or undoes a flaw of the cell's own (N with 4 bonds, Si with 5 bonds), which may hold some of the charge, and may be rarer in a real film.", "At charge +3 in cell 1, the guest binds to or undoes a flaw of the cell's own (N with 2 bonds), which may hold some of the charge, and may be rarer in a real film.", "At charge +3 in cell 1, a site that was lower only by the film's own settling was passed over.", "At charge +3 in cell 1, the film ends 1.13 eV lower in r²SCAN once the guest is taken out again, and that gain isn't counted.", "At charge +3 in cell 2, the guest binds to or undoes a flaw of the cell's own (N with 4 bonds, Si with 5 bonds), which may hold some of the charge, and may be rarer in a real film."]}, "run_times": ["the guest's starting places, by geometry alone, 2 runs: 13 to 14 s each on 4 vCPUs (AMD EPYC).", "relaxations with a learned potential, and not DFT, 16 runs (133 atoms): 5 to 30 s each on one shared H100.", "relaxations at each charge, in r²SCAN at the searches' cutoff, in our DFT code, 2 runs (133 atoms): 2,119 to 2,982 s each on 8 vCPUs (Intel Xeon).", "relaxations at each charge, in r²SCAN at the searches' cutoff, in our DFT code, 5 runs (133 atoms): 43 to 829 s each on 4 vCPUs (AMD EPYC 9755).", "single points in r²SCAN, then r²SCAN+rVV10, then PBEsol, with the search for lower states, in our DFT code, 10 runs (132 to 133 atoms): 59 to 545 s each on 8 vCPUs (AMD EPYC, Intel Xeon).", "single points in HSE06, then DD-PBE0, with the search for lower states, in our DFT code, 2 runs (132 atoms): 12 s each on one H200.", "relaxations of the film with the guest taken out, in r²SCAN at the searches' cutoff, in our DFT code, 7 runs (132 atoms): 84 to 492 s each on 4 vCPUs (AMD EPYC, AMD EPYC 9755).", "single points in r²SCAN, with the search for lower states, in our DFT code, 7 runs (132 atoms): 34 to 317 s each on 8 vCPUs (AMD EPYC 9755, Intel Xeon, Intel Xeon Platinum 8259CL).", "single points in HSE06, then DD-PBE0, with the search for lower states, in our DFT code, 8 runs (133 atoms): 15 to 43 s each on one H100.", "the free atom in r²SCAN, in our DFT code (1 atoms): 166 s on 8 vCPUs (AMD EPYC).", "the free atom in r²SCAN+rVV10, in our DFT code (1 atoms): 173 s on 8 vCPUs (AMD EPYC).", "the free atom in PBEsol, in our DFT code (1 atoms): 154 s on 8 vCPUs (AMD EPYC).", "the free atom in HSE06, in our DFT code (1 atoms): 164 s on 8 vCPUs (AMD EPYC).", "the free atom in DD-PBE0, in our DFT code (1 atoms): 427 s on 8 vCPUs (AMD EPYC).", "the guest's own crystal, relaxed in r²SCAN, in our DFT code (4 atoms): 36 s on 8 vCPUs (AMD EPYC).", "the guest's own crystal, relaxed in r²SCAN+rVV10, in our DFT code (4 atoms): 31 s on 8 vCPUs (AMD EPYC).", "the guest's own crystal, relaxed in PBEsol, in our DFT code (4 atoms): 22 s on 8 vCPUs (AMD EPYC)."]}